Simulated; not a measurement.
{"formula": "Ni6AlSn", "space_group": "P4/mmm", "property": "relaxed structure and formation energy", "method": {"name": "r²SCAN", "program": "dft", "known_error": "On magnetic metals in our tests, it missed measured formation enthalpies by 0.08 eV per atom and volumes by 2% on average. Its competing phases and elements may have used any of our builds. Put on one zero, their energies agreed within 0.13 meV per atom in nine of ten, but about one magnetic run in fifty ended in another state."}, "notes": ["A learned potential took the relaxation's first steps, and DFT finished it. No distortion of lower symmetry was looked for, except any that an order of spins or orbitals brings, so the crystal may be unstable against one.", "The values with spin–orbit coupling rest on a further run, with no atom moved and the spins started along c. All the others leave it out.", "The hull is built from a list of measured and predicted phases of these elements, in the same method. Most of those were relaxed by a learned potential and then loosely by DFT, which in a few left the potential's cell as it was.", "In our tests the cohesive energies of 22 transition metals missed by 0.4 eV per atom on average, and a compound carries its elements' errors in proportion.", "The states at the Fermi level are averaged over about 0.1 eV.", "A label such as Ni1 counts that element's sites, in the structure's order.", "The formation energy is relative to ferromagnetic fcc Ni, fcc Al and grey Sn.", "Our list of phases has no other structure of this formula, so none was compared.", "r²SCAN puts grey tin, the reference for Sn, about 0.1 eV per atom too far below white tin, the metal (against the real difference in Mehl et al., arXiv:2010.07168). So a metal's formation energy can be about 0.1 eV too high for each Sn atom, as our fit to measured intermetallics also finds, with a wide scatter. That changes its energy above the hull only where elemental Sn is a competing phase.", "r²SCAN can give a metal moments that are too large, or that the real one lacks, and can choose the wrong order."], "caution": "Some of these results are doubtful; see the notes after them.", "values": {"formation_energy_eV_per_atom": -0.268, "energy_above_hull_meV_per_atom": 12, "cohesive_energy_eV_per_atom": 4.61, "band_gap_eV": 0.0, "states_at_fermi_level_per_eV_per_atom": 0.41, "unenhanced_sommerfeld_coefficient_mJ_per_K2_per_mol_of_atoms": 0.97, "density_g_per_cm3": 8.78, "volume_Å3_per_atom": 11.77, "magnetic_order": "antiferromagnetic", "kind_of_order_is_decided_in_this_method": false, "net_moment_μB_per_formula_unit": 0.0, "formation_energy_with_spin_orbit_eV_per_atom": -0.267, "band_gap_with_spin_orbit_eV": 0.0, "states_at_fermi_level_with_spin_orbit_per_eV_per_atom": 0.42, "dimensions_of_bonding": 3, "is_polar": false, "nearest_neighbours_Å": {"Ni–Al": 2.48, "Ni–Ni": 2.48, "Ni–Sn": 2.56}, "neighbours": {"Ni1": "8 Ni at 2.48 Å and 4 Al at 2.56 Å [cuboctahedron]", "Ni2": "4 Sn at 2.56 Å and 8 Ni at 2.62 Å [cuboctahedron]", "Ni3": "8 Ni (2 at 2.48, 4 at 2.56 and 2 at 2.62 Å), 2 Al at 2.48 Å and 2 Sn at 2.62 Å [cuboctahedron]", "Al": "12 Ni (8 at 2.48 and 4 at 2.56 Å) [cuboctahedron]", "Sn": "12 Ni (4 at 2.56 and 8 at 2.62 Å) [cuboctahedron]"}, "shortest_distances_of_other_pairs_Å": {"Al–Sn": 3.59, "Al–Al": 3.62, "Sn–Sn": 3.62}, "lowest_mixture_of_other_formulas": [{"formula": "Ni3Al", "space_group": "Pm-3m", "share_of_atoms": 0.5, "formation_energy_eV_per_atom": -0.424, "structure_is_from": "the Materials Project"}, {"formula": "Ni3Sn2", "space_group": "Pnma", "share_of_atoms": 0.312, "formation_energy_eV_per_atom": -0.215, "structure_is_from": "the Materials Project"}, {"formula": "Ni", "share_of_atoms": 0.188}], "energy_above_that_mixture_meV_per_atom": 12}, "structure": {"cell": {"a": 3.622, "c": 7.177}, "sites": [["Ni", "1a", 0, 0, 0], ["Ni", "1b", 0, 0, 0.5], ["Ni", "4i", 0, 0.5, 0.2362], ["Al", "1c", 0.5, 0.5, 0], ["Sn", "1d", 0.5, 0.5, 0.5]], "relaxed_in": "r²SCAN", "before_relaxation": {"source": "a calculated one, made by putting other elements into a structure from the Materials Project or the Crystallography Open Database and relaxing it with the learned potential PET-OMat", "space_group": "P4/mmm", "cell": {"a": 3.646, "c": 7.262}, "sites": [["Ni", "1a", 0, 0, 0], ["Ni", "1b", 0, 0, 0.5], ["Ni", "4i", 0, 0.5, 0.2365], ["Al", "1c", 0.5, 0.5, 0], ["Sn", "1d", 0.5, 0.5, 0.5]]}}, "notes_on_the_results": {"notes": ["The relaxed crystal is itself among the listed phases, one built by analogy with a form of Ni₆AlGe.", "The magnetic order is undecided, since the lowest states are too close to rank with confidence."]}, "run_times": {"relaxation_and_ground_state": ["The learned potential PET-OMat, first guess at the structure, which DFT may not use (8 atoms): 10 s on 4 vCPUs (Intel Xeon).", "r²SCAN single point, 15 runs: from 5 s (8 atoms, 384 k-points, light settings) to 43 s (16 atoms, 484 k-points, spin-polarised) on 4 vCPUs, summing to 4.9 min.", "r²SCAN relaxation (8 atoms, 384 k-points, spin-polarised, 5 steps): 15 s on 4 vCPUs (Intel Xeon 6975P-C).", "r²SCAN single point, 5 runs (16 atoms, spin-polarised, light settings): from 1.7 min to 5.7 min (both of those: 192 k-points) on 4 vCPUs, summing to 19 min.", "r²SCAN single point with band energies (16 atoms, 484 k-points, bands at 141 k-points, spin-polarised): 1.9 min on 4 vCPUs (Intel Xeon 6975P-C).", "r²SCAN single point with density of states (16 atoms, 98 k-points, 784-point k-mesh for the density of states, spin-polarised): 26 s on 16 vCPUs (AMD EPYC).", "r²SCAN+SOC single point with density of states (16 atoms, 98 k-points, 784-point k-mesh for the density of states): 12 min on 4 vCPUs (AMD EPYC 9R45).", "Together these used 2.6 vCPU-hours."]}}